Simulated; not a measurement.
{"property": "core-level binding energies and their shifts (XPS)", "surface": "bare Ge(100), with buckled dimers (p(2×2))", "species": "Ta(NMe2)5 (pentakis(dimethylamido)tantalum), after a reaction on the surface. It is split into C8H24N4Ta (bonded to the surface's Ge) and C2H6N (bonded to the surface's Ge). Within the adsorbate 1 Ta–N bond opened.", "structure_from": "r²SCAN+rVV10 in our DFT code relaxed it, after a search with a learned potential. That search was for the whole adsorbate and met this product on the way, so other products may lie lower, and the barrier to it wasn't calculated. In that functional it lies at -2.09 eV from the clean slab and the free adsorbate.", "series": ["Core levels of the products of the adsorption of compounds of Ta on bare Ge(100), with buckled dimers (p(2×2)), changing the ligands", "Core levels of the products of the adsorption of Ta(NMe2)5 on Ge(100), changing how the surface is ended"], "slab": "The slab was cut from the bulk crystal, with 7 atomic layers and an H-capped back. The lowest 2 layers and their H are held. Here its cell has 56 Ge, 46 H, Ta, 10 C and 5 N in all, on 1.28 nm², which makes 0.78 of the added species per nm². The p(2×2) buckling stands in for the real face's closely related c(4×2).", "definition": "A binding energy is the energy that takes one electron out of that atom's core shell, with the other electrons relaxed and the nuclei held, as in the main line of an X-ray photoelectron spectrum (XPS). It counts from the clean face's vacuum level, with the substrate's own lines held where they are on the clean face, as spectra are aligned in practice. A measured spectrum counts from the sample's Fermi level, and so lies several eV lower, so it's the distances between the lines here, the substrate's included, that compare with one. A shift is this line less the other, so that a positive one is a higher binding energy. Its initial-state part is the change in the depth of the shell's Kohn–Sham level without a hole, and its final-state part is the rest, which is negative where the hole is better screened. Satellites, multiplets and vibrations are left out.", "method": "Plane-wave PAW DFT in VASP 6.6.1, in r²SCAN, HSE06 and PBEsol, all on that one structure, with a cutoff of 450 eV, real-space projectors, Gaussian smearing of 0.05 eV, a shifted 2×2 mesh, and the Coulomb kernel cut off across the vacuum. The PAW files are Ge_d, H, Ta_pv, C and N_GW. Each energy is the difference of two self-consistent total energies, with and without the hole (ΔSCF). The hole is spherical and has no spin, and the rest of the core is frozen. The runs have no spin. The electron leaves the slab. Our own classical correction turns the thin slab, with a hole in every cell, into a thick solid with one hole. It treats the hole as a charge in a layered dielectric (after Komsa and Pasquarello, Phys. Rev. Lett. 110, 095505, 2013), whose permittivity is the slab's own answer to a field in r²SCAN. With a hole the bands' fillings are held, with few or no empty bands, so VASP's warnings of too few bands and of their order are expected. The energy is minimised until a step gains under 3 meV, or for at most 16 steps (twice, if those still gain over 30), in PBEsol from the ground state's orbitals, and then in each other functional from the last one's. That aims at the state which grows out of the ground state, though where the hole pulls an empty level down, electrons can drift into it. Ge's 3d shell is in the valence, so a hole in its 3p shell stands in for one in 3d. HSE06 took one point of that mesh, plus r²SCAN's change from there to the whole mesh. Charges are Bader's, from critic2, and count the hole's own. They're only a rough guide to a shift, since a hole makes its atom's basin swell, and the border between two atoms of one element moves easily. So a species' gain of Bader electrons overstates what the hole draws from the slab, most of all where its atom is bonded to the surface. A bond here is a distance within about 0.4 Å of the sum of two covalent radii.", "scale": "The calculation gives only differences, so each functional is made to match one measured line of each element, which no shift depends on: Ta 4f7/2 at 21.6 eV from the Fermi level in tantalum (as given by the X-Ray Data Booklet), with HSE06 made to match r²SCAN on TaCl5 gas instead; N 1s at 405.52 eV in NH3 gas (as given by Jana and Herbert, 2023); C 1s at 290.84 eV in CH4 gas (as given by Wang and Chong, 2025); Ge 3d5/2 at 36.85 eV in GeH4 gas (our estimate from the unresolved doublet's 36.9 eV in Perry and Jolly, 1973, on a later calibration). ", "known_errors": "Our lab check was on bare and ended faces of Si, Ge, diamond and SiC, small organic molecules on Si and Ge, and bare III–V faces. r²SCAN missed 31 measured shifts between two lines of one element in one sample by 0.12 eV on average, or 25% of their mean size (HSE06 by 0.12 eV and PBEsol by 0.14 eV), and by 0.6 at most, and had the right sign in 24 of the 25 of 0.2 eV or more. It missed 6 distances between lines of unlike elements by 0.17 eV on average, or 0.06% (HSE06 by 0.16 eV and PBEsol by 0.24 eV), and by 0.3 at most. In a change of those from one species or surface to another it missed by 0.23 eV, or 25% of the changes' mean size. That met our own marks. It had no case like this one, with such a species on this sort of substrate, so these values' errors may be larger. A transition metal's own line in a compound is less sure: r²SCAN missed 6 measured shifts of Ti, Cr, Fe and Co between gases by 0.45 eV on average, or 18% (HSE06 by 0.30 eV). The scale of Ta is set in a metallic crystal, and carries over to other materials less well. On such scales r²SCAN's binding energies of gases were off from measurements by -0.1 to +0.1 eV for Sn, -1.2 to -0.3 eV for Ti, -1.1 to -0.3 eV for Cr, +0.3 to +0.4 eV for Fe and +0.2 to +0.9 eV for Co (at most 0.3%), and no other element was tested. A distance between such a line and another element's has that error too, and shifts between like compounds should be surer. On the molecules by which we chose the PAW files, r²SCAN's shifts differed on average from those of all-electron PySCF, whose whole core relaxes, by 0.19 eV for Ta (6%; 3 molecules; 0.07 eV in the final-state part alone), 0.04 eV for N (1%; 8 molecules; 0.02 eV in the final-state part alone), 0.05 eV for C (1%; 10 molecules; 0.03 eV in the final-state part alone) and 0.04 eV for Ge (1%; 5 molecules; 0.10 eV in the final-state part alone). In tests on a few insulators and semiconductors, a line moved by 0.03 eV on average and 0.16 at most with the holes twice as far apart, at the same coverage (21 holes, in PBEsol); by 0.03 eV on average and 0.10 at most with a thicker slab (9 holes, in PBEsol); by 0.01 eV on average and 0.08 at most with a finer k-mesh (15 holes, in PBEsol); by 0.03 eV on average and 0.13 at most with a cutoff of 600 eV and exact projectors (9 holes, in r²SCAN). No shift of a surface species from a free molecule was checked against measurements, and such a one also has the error of the face's vacuum level. The lines are for this coverage, and include the field of the species in the other cells. In three PBEsol tests outside metals, a quarter of the coverage moved a line by 0.14 to 0.37 eV, or 14 to 27% of the species' change to the vacuum level. A line also depends on its structure: bonds 0.02 Å shorter moved one molecule's Hf 4f by 0.22 eV.", "substrate": {"about": "Its own lines are of a hole on one atom near the clean slab's middle, which is only 4 Å under its outermost atoms, moved by their initial-state shifts to the mean of that element's atoms there.", "binding_energy_eV": {"Ge 3d5/2": {"r²SCAN": 33.8, "HSE06": 33.82, "PBEsol": 33.82}}, "standard_deviation_of_those_atoms'_levels_in_r²SCAN_eV": {"Ge": 0.07}, "electronic_permittivity_in_the_slab's_middle_in_r²SCAN": 15.5, "change_of_the_vacuum_level_from_the_clean_face's_in_r²SCAN_eV": -1.37}, "lines": [{"line": "Ta 4f7/2", "atom": "Ta1", "which_is": "Ta in C8H24N4Ta, bonded to 4 N, and to Ge of the surface", "atoms_like_it_with_itself": 1, "bond_lengths_ang": {"N": [1.97, 2.0, 2.0, 2.03], "surface Ge": [2.79]}, "height_over_the_clean_face's_outermost_heavy_atom_ang": 2.5, "doubt": "Its energy was slow to settle, probably as electrons drifted into a level that the hole pulls down. So every functional's value may include some or all of that transfer, and a measured line may be split, or lie higher. ", "binding_energy_eV": {"r²SCAN": 29.4, "HSE06": 29.25, "PBEsol": 28.89}, "shifts": [{"from": "free Ta(NMe2)5's Ta bonded to 5 N", "eV": {"r²SCAN": 0.02, "HSE06": -0.09, "PBEsol": -0.01}, "initial-state_part_in_r²SCAN_eV": 1.65, "final-state_part_in_r²SCAN_eV": -1.63}], "in_r²SCAN": {"bader_charge_without_and_with_the_hole_e": [2.35, 1.96], "species'_gain_of_bader_electrons_with_the_hole": 0.5, "correction_for_the_hole's_images_already_included_eV": 2.82}}, {"line": "N 1s", "atom": "N2", "which_is": "N in C2H6N, bonded to 2 C, and to Ge of the surface", "atoms_like_it_with_itself": 1, "bond_lengths_ang": {"C": [1.45, 1.45], "surface Ge": [1.89]}, "height_over_the_clean_face's_outermost_heavy_atom_ang": 1.4, "binding_energy_eV": {"r²SCAN": 402.53, "HSE06": 402.48, "PBEsol": 402.63}, "shifts": [{"from": "free Ta(NMe2)5's N bonded to 2 C and Ta (the mean of 5 such atoms, at 402.88 eV in r²SCAN, which lie from 402.74 to 403.32)", "eV": {"r²SCAN": -0.35, "HSE06": -0.46, "PBEsol": -0.42}, "initial-state_part_in_r²SCAN_eV": 1.19, "final-state_part_in_r²SCAN_eV": -1.54}], "in_r²SCAN": {"bader_charge_without_and_with_the_hole_e": [-1.24, -1.19], "species'_gain_of_bader_electrons_with_the_hole": 0.31, "correction_for_the_hole's_images_already_included_eV": 2.64}}, {"line": "C 1s", "atom": "C3", "which_is": "C in C8H24N4Ta, bonded to 3 H and N", "atoms_like_it_with_itself": 8, "bond_lengths_ang": {"H": [1.09, 1.1, 1.1], "N": [1.45]}, "height_over_the_clean_face's_outermost_heavy_atom_ang": 5.4, "binding_energy_eV": {"r²SCAN": 291.08, "HSE06": 291.02, "PBEsol": 290.97}, "shifts": [{"from": "free Ta(NMe2)5's C bonded to 3 H and N", "eV": {"r²SCAN": 0.41, "HSE06": 0.33, "PBEsol": 0.32}, "initial-state_part_in_r²SCAN_eV": 1.51, "final-state_part_in_r²SCAN_eV": -1.1}], "in_r²SCAN": {"bader_charge_without_and_with_the_hole_e": [0.39, -0.76], "species'_gain_of_bader_electrons_with_the_hole": 0.29, "range_of_the_like_atoms'_initial-state_shifts_from_this_one_eV": [-0.29, 0.19], "correction_for_the_hole's_images_already_included_eV": 3.33}}, {"line": "N 1s", "atom": "N4", "which_is": "N in C8H24N4Ta, bonded to 2 C and Ta", "atoms_like_it_with_itself": 3, "bond_lengths_ang": {"C": [1.44, 1.46], "Ta": [2.0]}, "height_over_the_clean_face's_outermost_heavy_atom_ang": 2.0, "binding_energy_eV": {"r²SCAN": 403.06, "HSE06": 403.03, "PBEsol": 403.17}, "shifts": [{"from": "free Ta(NMe2)5's N bonded to 2 C and Ta (the mean of 5 such atoms, at 402.88 eV in r²SCAN, which lie from 402.74 to 403.32)", "eV": {"r²SCAN": 0.18, "HSE06": 0.09, "PBEsol": 0.11}, "initial-state_part_in_r²SCAN_eV": 1.73, "final-state_part_in_r²SCAN_eV": -1.55}], "in_r²SCAN": {"bader_charge_without_and_with_the_hole_e": [-1.25, -1.2], "species'_gain_of_bader_electrons_with_the_hole": 0.25, "correction_for_the_hole's_images_already_included_eV": 2.83}}, {"line": "N 1s", "atom": "N5", "which_is": "N in C8H24N4Ta, bonded to 2 C and Ta", "atoms_like_it_with_itself": 1, "bond_lengths_ang": {"C": [1.45, 1.46], "Ta": [1.97]}, "height_over_the_clean_face's_outermost_heavy_atom_ang": 2.8, "binding_energy_eV": {"r²SCAN": 403.63, "HSE06": 403.63, "PBEsol": 403.68}, "shifts": [{"from": "free Ta(NMe2)5's N bonded to 2 C and Ta (the mean of 5 such atoms, at 402.88 eV in r²SCAN, which lie from 402.74 to 403.32)", "eV": {"r²SCAN": 0.74, "HSE06": 0.69, "PBEsol": 0.63}, "initial-state_part_in_r²SCAN_eV": 2.2, "final-state_part_in_r²SCAN_eV": -1.46}], "in_r²SCAN": {"bader_charge_without_and_with_the_hole_e": [-1.27, -1.19], "species'_gain_of_bader_electrons_with_the_hole": 0.28, "correction_for_the_hole's_images_already_included_eV": 2.88}}, {"line": "C 1s", "atom": "C6", "which_is": "C in C2H6N, bonded to 3 H and N", "atoms_like_it_with_itself": 2, "bond_lengths_ang": {"H": [1.09, 1.1, 1.11], "N": [1.45]}, "height_over_the_clean_face's_outermost_heavy_atom_ang": 1.3, "binding_energy_eV": {"r²SCAN": 289.98, "HSE06": 289.92, "PBEsol": 289.88}, "shifts": [{"from": "free Ta(NMe2)5's C bonded to 3 H and N", "eV": {"r²SCAN": -0.69, "HSE06": -0.77, "PBEsol": -0.76}, "initial-state_part_in_r²SCAN_eV": 0.89, "final-state_part_in_r²SCAN_eV": -1.58}], "in_r²SCAN": {"bader_charge_without_and_with_the_hole_e": [0.36, -0.77], "species'_gain_of_bader_electrons_with_the_hole": 0.17, "correction_for_the_hole's_images_already_included_eV": 2.68}}, {"line": "Ge 3d5/2", "atom": "Ge7", "which_is": "surface Ge bonded to 3 Ge, and to N of the species", "atoms_like_it_with_itself": 1, "bond_lengths_ang": {"Ge": [2.47, 2.51, 2.58], "species N": [1.89]}, "height_over_the_clean_face's_outermost_heavy_atom_ang": -0.3, "binding_energy_eV": {"r²SCAN": 33.79, "HSE06": 33.81, "PBEsol": 33.79}, "shifts": [{"from": "the substrate's own line", "eV": {"r²SCAN": -0.01, "HSE06": -0.02, "PBEsol": -0.03}, "initial-state_part_in_r²SCAN_eV": -0.19, "final-state_part_in_r²SCAN_eV": 0.18}], "in_r²SCAN": {"bader_charge_without_and_with_the_hole_e": [0.49, 0.26], "correction_for_the_hole's_images_already_included_eV": 2.51}}, {"line": "Ge 3d5/2", "atom": "Ge8", "which_is": "surface Ge bonded to 3 Ge, and to Ta of the species", "atoms_like_it_with_itself": 1, "bond_lengths_ang": {"Ge": [2.5, 2.5, 2.5], "species Ta": [2.79]}, "height_over_the_clean_face's_outermost_heavy_atom_ang": -0.2, "binding_energy_eV": {"r²SCAN": 33.6, "HSE06": 33.66, "PBEsol": 33.62}, "shifts": [{"from": "the substrate's own line", "eV": {"r²SCAN": -0.2, "HSE06": -0.16, "PBEsol": -0.21}, "initial-state_part_in_r²SCAN_eV": -0.22, "final-state_part_in_r²SCAN_eV": 0.02}], "in_r²SCAN": {"bader_charge_without_and_with_the_hole_e": [-0.16, -0.45], "correction_for_the_hole's_images_already_included_eV": 2.52}}], "agreement_of_the_functionals": {"shifts_whose_sign_they_agree_on": 5, "shifts_whose_sign_they_disagree_on": 0, "other_shifts_within_0.1_eV_of_zero_in_one_or_more": 3, "their_mean_span": "0.08 eV, or 25% of the shifts' mean size"}, "clean_face's_top_atoms'_binding_energies_in_r²SCAN_eV": ["Ge bonded to 3 Ge, 0.0 Å deep: 33.29", "Ge bonded to 4 Ge, 1.6 Å deep: 33.65", "Ge bonded to 3 Ge, 0.8 Å deep: 33.86"], "structure": {"about": "In Å, with z along the outward normal. The atoms with lines are numbered, and the rest of the species and the slab's nearest atoms follow.", "cell_ang": [[11.313, 0.0, 0.0], [0.0, 11.313, 0.0], [0.0, 0.0, 26.0]], "atoms": ["Ta1 0.00 0.00 0.00", "N2 -3.27 -2.92 -1.15", "C3 -0.35 -1.00 2.84", "N4 -1.45 1.27 -0.53", "N5 1.57 1.16 0.28", "C6 -4.40 -2.01 -1.18", "Ge7 -2.80 -3.57 -2.86", "Ge8 -0.09 -0.65 -2.71", "C 2.67 0.86 1.19", "C 1.68 2.50 -0.27", "H 2.69 1.59 2.01", "H 2.57 -0.14 1.60", "H 3.62 0.93 0.65", "H 0.88 2.71 -0.97", "H 2.64 2.61 -0.79", "H 1.66 3.26 0.52", "C 0.16 -3.04 0.33", "N 0.90 -1.81 0.12", "C 2.22 -2.09 -0.37", "H 0.06 -3.60 -0.61", "H -0.84 -2.84 0.71", "H 0.70 -3.70 1.03", "H 2.78 -1.19 -0.62", "H 2.18 -2.73 -1.30", "H 2.79 -2.70 0.34", "C -1.57 2.40 0.39", "C -2.54 1.29 -1.46", "H -0.77 2.39 1.14", "H -2.53 2.39 0.92", "H -1.49 3.35 -0.16", "H -2.51 0.44 -2.13", "H -2.49 2.21 -2.08", "H -3.52 1.30 -0.95", "C -3.46 -3.94 -0.13", "H -3.53 -3.47 0.86", "H -2.61 -4.63 -0.12", "H -4.38 -4.53 -0.27", "H -5.36 -2.52 -1.42", "H -4.52 -1.51 -0.21", "H -4.24 -1.24 -1.94", "C -2.44 -0.39 1.88", "N -1.00 -0.44 1.67", "H -2.94 0.02 1.01", "H -2.84 -1.40 2.06", "H -2.69 0.22 2.76", "H -0.54 -0.37 3.73", "H -0.71 -2.01 3.07", "H 0.73 -1.06 2.70", "Ge 1.61 -2.36 -3.39", "Ge -1.94 -1.61 -4.10", "Ge 0.77 1.20 -4.16", "Ge -4.19 3.48 -3.39", "Ge -4.80 -4.45 -4.08", "Ge -1.02 -5.40 -2.50", "Ge 2.90 2.07 -3.38", "Ge -2.04 4.33 -4.17", "Ge 4.57 0.37 -2.55", "Ge -5.86 5.15 -2.55", "Ge -5.03 1.30 -4.15", "Ge -3.44 -0.12 -5.43", "Ge 3.68 -1.35 -4.18"]}, "run_times": ["the ground state of a slab in VASP, in PBEsol and then r²SCAN, with its answer to a field (118 atoms): 1,980 s on 16 vCPUs (Intel Xeon).", "the ground state of a slab in VASP, in PBEsol and then r²SCAN and then HSE06 (118 atoms): 3,669 s on 16 vCPUs (AMD EPYC).", "a core hole of a slab in VASP, in PBEsol and then r²SCAN, 8 runs (118 atoms): 623 to 993 s each on 16 vCPUs (AMD EPYC, Intel Xeon).", "a core hole of a slab in VASP, in PBEsol and then r²SCAN and then HSE06, 8 runs (118 atoms): 1,586 to 2,822 s each on 16 vCPUs (AMD EPYC, Intel Xeon)."]}